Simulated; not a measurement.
{"formula": "Na4NpO4(OH)3·2H2O", "space_group": "P-1", "property": "infrared spectrum", "method": {"name": "r²SCAN, from the harmonic vibrations at Γ and the Born charges", "program": "dft", "known_error": "In our tests of r²SCAN on 200 measured infrared and Raman lines of 41 crystals, half of the frequencies were within 1.6% and nine in ten within 7%, soft ones worst, but no intensity was compared with a measurement."}, "notes": ["By symmetry, the optical modes are 63Ag, seen in Raman spectra alone; and 60Au, seen in infrared spectra alone.", "Only a few kinds of bond are examined in naming a mode's motion, so it may also stretch others.", "The lines are at their harmonic, transverse frequencies. Stability away from Γ wasn't calculated. Intensities are areas, averaged over directions and for a mole of the formula as it's written. A relative one has the largest as 100, and is null where symmetry forbids the line. Only the main shares of the kinetic energy are given.", "The values leave out spin–orbit coupling.", "The remaining notes are on the crystal's structure and ground state.", "Where empty 5f levels set the gap, that in r²SCAN can be far narrower than a hybrid functional's, and we haven't tested it against measurement.", "With spin–orbit coupling a gap in r²SCAN is usually too narrow, so it needn't be nearer the real one than the gap without."], "caution": "Some of these results are doubtful; see the notes after them.", "values": {"infrared_active_lines": 60, "strongest_line_cm-1": 2653, "its_intensity_km_per_mol": 2264, "total_intensity_km_per_mol": 14631, "highest_polar_longitudinal_frequency_cm-1": 3747, "lines": [{"frequency_cm-1": 54, "symmetry": "Ag", "relative_intensity": null, "raman_active": true, "kinetic_energy": "Np 67%, O 26%"}, {"frequency_cm-1": 60, "symmetry": "Ag", "relative_intensity": null, "raman_active": true, "kinetic_energy": "Np 70%, O 23%"}, {"frequency_cm-1": 65, "symmetry": "Au", "relative_intensity": 0, "raman_active": false, "kinetic_energy": "O 45%, Na 43%"}, {"frequency_cm-1": 84, "symmetry": "Au", "relative_intensity": 0, "raman_active": false, "kinetic_energy": "Na 54%, O 37%"}, {"frequency_cm-1": 84, "symmetry": "Ag", "relative_intensity": null, "raman_active": true, "kinetic_energy": "Np 65%, O 24%"}, {"frequency_cm-1": 90, "symmetry": "Ag", "relative_intensity": null, "raman_active": true, "kinetic_energy": "O 52%, Na 42%"}, {"frequency_cm-1": 94, "symmetry": "Au", "relative_intensity": 0, "raman_active": false, "kinetic_energy": "O 61%, Na 27%"}, {"frequency_cm-1": 105, "symmetry": "Au", "relative_intensity": 0, "raman_active": false, "kinetic_energy": "Na 54%, O 40%"}, {"frequency_cm-1": 108, "symmetry": "Ag", "relative_intensity": null, "raman_active": true, "kinetic_energy": "Na 45%, O 44%"}, {"frequency_cm-1": 114, "symmetry": "Ag", "relative_intensity": null, "raman_active": true, "kinetic_energy": "Na 59%, O 36%"}, {"frequency_cm-1": 115, "symmetry": "Au", "relative_intensity": 1, "raman_active": false, "kinetic_energy": "Na 53%, O 34%"}, {"frequency_cm-1": 119, "symmetry": "Ag", "relative_intensity": null, "raman_active": true, "kinetic_energy": "Na 60%, O 35%"}, {"frequency_cm-1": 120, "symmetry": "Ag", "relative_intensity": null, "raman_active": true, "kinetic_energy": "Na 53%, O 41%"}, {"frequency_cm-1": 127, "symmetry": "Ag", "relative_intensity": null, "raman_active": true, "kinetic_energy": "O 53%, Na 40%"}, {"frequency_cm-1": 130, "symmetry": "Au", "relative_intensity": 0, "raman_active": false, "kinetic_energy": "O 46%, Na 40%"}, {"frequency_cm-1": 138, "symmetry": "Au", "relative_intensity": 1, "raman_active": false, "kinetic_energy": "Na 53%, O 40%"}, {"frequency_cm-1": 144, "symmetry": "Au", "relative_intensity": 0, "raman_active": false, "kinetic_energy": "Na 52%, O 36%"}, {"frequency_cm-1": 145, "symmetry": "Ag", "relative_intensity": null, "raman_active": true, "kinetic_energy": "O 81%"}, {"frequency_cm-1": 153, "symmetry": "Ag", "relative_intensity": null, "raman_active": true, "kinetic_energy": "Na 63%, O 31%"}, {"frequency_cm-1": 154, "symmetry": "Ag", "relative_intensity": null, "raman_active": true, "kinetic_energy": "O 50%, Na 45%"}, {"frequency_cm-1": 156, "symmetry": "Au", "relative_intensity": 2, "raman_active": false, "kinetic_energy": "O 49%, Na 47%"}, {"frequency_cm-1": 160, "symmetry": "Au", "relative_intensity": 0, "raman_active": false, "kinetic_energy": "O 57%, Na 33%"}, {"frequency_cm-1": 164, "symmetry": "Ag", "relative_intensity": null, "raman_active": true, "kinetic_energy": "Na 54%, O 40%"}, {"frequency_cm-1": 175, "symmetry": "Ag", "relative_intensity": null, "raman_active": true, "kinetic_energy": "Na 53%, O 45%"}, {"frequency_cm-1": 179, "symmetry": "Au", "relative_intensity": 0, "raman_active": false, "kinetic_energy": "O 50%, Na 45%"}, {"frequency_cm-1": 181, "symmetry": "Ag", "relative_intensity": null, "raman_active": true, "kinetic_energy": "O 52%, Na 43%"}, {"frequency_cm-1": 187, "symmetry": "Au", "relative_intensity": 0, "raman_active": false, "kinetic_energy": "O 61%, Na 37%"}, {"frequency_cm-1": 187, "symmetry": "Au", "relative_intensity": 0, "raman_active": false, "kinetic_energy": "Na 55%, O 41%"}, {"frequency_cm-1": 196, "symmetry": "Ag", "relative_intensity": null, "raman_active": true, "kinetic_energy": "Na 64%, O 33%"}, {"frequency_cm-1": 196, "symmetry": "Au", "relative_intensity": 0, "raman_active": false, "kinetic_energy": "O 58%, Na 36%"}, {"frequency_cm-1": 199, "symmetry": "Ag", "relative_intensity": null, "raman_active": true, "kinetic_energy": "Na 54%, O 42%"}, {"frequency_cm-1": 200, "symmetry": "Au", "relative_intensity": 1, "raman_active": false, "kinetic_energy": "Na 58%, O 36%"}, {"frequency_cm-1": 202, "symmetry": "Ag", "relative_intensity": null, "raman_active": true, "kinetic_energy": "O 55%, Na 44%"}, {"frequency_cm-1": 211, "symmetry": "Au", "relative_intensity": 2, "raman_active": false, "kinetic_energy": "Na 73%, O 23%"}, {"frequency_cm-1": 212, "symmetry": "Ag", "relative_intensity": null, "raman_active": true, "kinetic_energy": "Na 64%, O 33%"}, {"frequency_cm-1": 217, "symmetry": "Au", "relative_intensity": 3, "raman_active": false, "kinetic_energy": "O 50%, Na 43%"}, {"frequency_cm-1": 224, "symmetry": "Ag", "relative_intensity": null, "raman_active": true, "kinetic_energy": "O 58%, Na 39%"}, {"frequency_cm-1": 230, "symmetry": "Au", "relative_intensity": 2, "raman_active": false, "kinetic_energy": "O 59%, Na 39%"}, {"frequency_cm-1": 230, "symmetry": "Ag", "relative_intensity": null, "raman_active": true, "kinetic_energy": "Na 51%, O 45%"}, {"frequency_cm-1": 236, "symmetry": "Ag", "relative_intensity": null, "raman_active": true, "kinetic_energy": "O 54%, Na 43%"}, {"frequency_cm-1": 237, "symmetry": "Au", "relative_intensity": 2, "raman_active": false, "kinetic_energy": "O 49%, Na 48%"}, {"frequency_cm-1": 238, "symmetry": "Au", "relative_intensity": 5, "raman_active": false, "kinetic_energy": "O 57%, Na 39%"}, {"frequency_cm-1": 241, "symmetry": "Ag", "relative_intensity": null, "raman_active": true, "kinetic_energy": "O 64%, Na 33%"}, {"frequency_cm-1": 245, "symmetry": "Au", "relative_intensity": 6, "raman_active": false, "kinetic_energy": "O 67%, Na 28%"}, {"frequency_cm-1": 245, "symmetry": "Ag", "relative_intensity": null, "raman_active": true, "kinetic_energy": "O 72%, Na 25%"}, {"frequency_cm-1": 249, "symmetry": "Au", "relative_intensity": 5, "raman_active": false, "kinetic_energy": "O 56%, Na 42%"}, {"frequency_cm-1": 253, "symmetry": "Ag", "relative_intensity": null, "raman_active": true, "kinetic_energy": "O 63%, Na 33%"}, {"frequency_cm-1": 258, "symmetry": "Ag", "relative_intensity": null, "raman_active": true, "kinetic_energy": "O 53%, Na 43%"}, {"frequency_cm-1": 261, "symmetry": "Au", "relative_intensity": 8, "raman_active": false, "kinetic_energy": "O 82%"}, {"frequency_cm-1": 264, "symmetry": "Ag", "relative_intensity": null, "raman_active": true, "kinetic_energy": "O 59%, Na 38%"}, {"frequency_cm-1": 264, "symmetry": "Au", "relative_intensity": 7, "raman_active": false, "kinetic_energy": "O 56%, Na 41%"}, {"frequency_cm-1": 281, "symmetry": "Au", "relative_intensity": 0, "raman_active": false, "kinetic_energy": "O 88%"}, {"frequency_cm-1": 285, "symmetry": "Ag", "relative_intensity": null, "raman_active": true, "kinetic_energy": "O 74%, Na 22%"}, {"frequency_cm-1": 292, "symmetry": "Au", "relative_intensity": 1, "raman_active": false, "kinetic_energy": "O 89%"}, {"frequency_cm-1": 294, "symmetry": "Ag", "relative_intensity": null, "raman_active": true, "kinetic_energy": "O 93%"}, {"frequency_cm-1": 301, "symmetry": "Ag", "relative_intensity": null, "raman_active": true, "kinetic_energy": "O 90%"}, {"frequency_cm-1": 304, "symmetry": "Au", "relative_intensity": 2, "raman_active": false, "kinetic_energy": "O 79%, Na 16%"}, {"frequency_cm-1": 315, "symmetry": "Au", "relative_intensity": 1, "raman_active": false, "kinetic_energy": "O 75%, Na 19%"}, {"frequency_cm-1": 316, "symmetry": "Ag", "relative_intensity": null, "raman_active": true, "kinetic_energy": "O 82%"}, {"frequency_cm-1": 318, "symmetry": "Au", "relative_intensity": 3, "raman_active": false, "kinetic_energy": "O 91%"}, {"frequency_cm-1": 321, "symmetry": "Au", "relative_intensity": 6, "raman_active": false, "kinetic_energy": "O 85%"}, {"frequency_cm-1": 322, "symmetry": "Ag", "relative_intensity": null, "raman_active": true, "kinetic_energy": "O 90%"}, {"frequency_cm-1": 328, "symmetry": "Ag", "relative_intensity": null, "raman_active": true, "kinetic_energy": "O 85%"}, {"frequency_cm-1": 339, "symmetry": "Au", "relative_intensity": 2, "raman_active": false, "kinetic_energy": "O 88%"}, {"frequency_cm-1": 343, "symmetry": "Ag", "relative_intensity": null, "raman_active": true, "kinetic_energy": "O 89%"}, {"frequency_cm-1": 352, "symmetry": "Au", "relative_intensity": 6, "raman_active": false, "kinetic_energy": "O 92%"}, {"frequency_cm-1": 356, "symmetry": "Ag", "relative_intensity": null, "raman_active": true, "kinetic_energy": "O 95%"}, {"frequency_cm-1": 370, "symmetry": "Au", "relative_intensity": 2, "raman_active": false, "kinetic_energy": "O 85%"}, {"frequency_cm-1": 371, "symmetry": "Ag", "relative_intensity": null, "raman_active": true, "kinetic_energy": "O 87%", "motion": "shifts OH groups"}, {"frequency_cm-1": 380, "symmetry": "Au", "relative_intensity": 4, "raman_active": false, "kinetic_energy": "O 83%", "motion": "shifts OH groups"}, {"frequency_cm-1": 391, "symmetry": "Ag", "relative_intensity": null, "raman_active": true, "kinetic_energy": "O 91%", "motion": "shifts OH groups"}, {"frequency_cm-1": 411, "symmetry": "Ag", "relative_intensity": null, "raman_active": true, "kinetic_energy": "O 84%", "motion": "shifts OH groups"}, {"frequency_cm-1": 419, "symmetry": "Au", "relative_intensity": 5, "raman_active": false, "kinetic_energy": "O 89%", "motion": "shifts OH groups"}, {"frequency_cm-1": 526, "symmetry": "Ag", "relative_intensity": null, "raman_active": true, "kinetic_energy": "O 90%", "motion": "stretches Np–O"}, {"frequency_cm-1": 535, "symmetry": "Au", "relative_intensity": 2, "raman_active": false, "kinetic_energy": "O 70%, H 30%", "motion": "stretches Np–O"}, {"frequency_cm-1": 548, "symmetry": "Au", "relative_intensity": 7, "raman_active": false, "kinetic_energy": "H 76%, O 23%", "motion": "turns OH groups"}, {"frequency_cm-1": 559, "symmetry": "Ag", "relative_intensity": null, "raman_active": true, "kinetic_energy": "H 88%", "motion": "turns OH groups"}, {"frequency_cm-1": 565, "symmetry": "Au", "relative_intensity": 18, "raman_active": false, "kinetic_energy": "H 85%", "motion": "turns OH groups"}, {"frequency_cm-1": 574, "symmetry": "Ag", "relative_intensity": null, "raman_active": true, "kinetic_energy": "H 89%", "motion": "turns OH groups"}, {"frequency_cm-1": 605, "symmetry": "Au", "relative_intensity": 10, "raman_active": false, "kinetic_energy": "H 87%", "motion": "turns OH groups"}, {"frequency_cm-1": 612, "symmetry": "Ag", "relative_intensity": null, "raman_active": true, "kinetic_energy": "H 90%", "motion": "turns OH groups"}, {"frequency_cm-1": 643, "symmetry": "Ag", "relative_intensity": null, "raman_active": true, "kinetic_energy": "H 88%"}, {"frequency_cm-1": 652, "symmetry": "Au", "relative_intensity": 9, "raman_active": false, "kinetic_energy": "H 93%", "motion": "turns H₂O groups"}, {"frequency_cm-1": 669, "symmetry": "Au", "relative_intensity": 27, "raman_active": false, "kinetic_energy": "O 47%, H 46%", "motion": "stretches Np–O"}, {"frequency_cm-1": 677, "symmetry": "Ag", "relative_intensity": null, "raman_active": true, "kinetic_energy": "O 70%, H 20%", "motion": "stretches Np–O"}, {"frequency_cm-1": 695, "symmetry": "Ag", "relative_intensity": null, "raman_active": true, "kinetic_energy": "H 63%, O 33%"}, {"frequency_cm-1": 696, "symmetry": "Au", "relative_intensity": 13, "raman_active": false, "kinetic_energy": "H 52%, O 42%"}, {"frequency_cm-1": 705, "symmetry": "Au", "relative_intensity": 43, "raman_active": false, "kinetic_energy": "O 62%, H 30%", "motion": "stretches Np–O"}, {"frequency_cm-1": 712, "symmetry": "Ag", "relative_intensity": null, "raman_active": true, "kinetic_energy": "H 68%, O 28%", "motion": "turns H₂O groups"}, {"frequency_cm-1": 728, "symmetry": "Au", "relative_intensity": 8, "raman_active": false, "kinetic_energy": "O 58%, H 39%", "motion": "stretches Np–O"}, {"frequency_cm-1": 735, "symmetry": "Ag", "relative_intensity": null, "raman_active": true, "kinetic_energy": "O 89%", "motion": "stretches Np–O"}, {"frequency_cm-1": 744, "symmetry": "Au", "relative_intensity": 1, "raman_active": false, "kinetic_energy": "O 66%, H 33%", "motion": "stretches Np–O"}, {"frequency_cm-1": 744, "symmetry": "Ag", "relative_intensity": null, "raman_active": true, "kinetic_energy": "H 76%, O 23%"}, {"frequency_cm-1": 762, "symmetry": "Au", "relative_intensity": 5, "raman_active": false, "kinetic_energy": "H 92%", "motion": "turns OH groups"}, {"frequency_cm-1": 776, "symmetry": "Ag", "relative_intensity": null, "raman_active": true, "kinetic_energy": "H 64%, O 31%"}, {"frequency_cm-1": 831, "symmetry": "Au", "relative_intensity": 1, "raman_active": false, "kinetic_energy": "H 93%", "motion": "turns H₂O groups"}, {"frequency_cm-1": 835, "symmetry": "Ag", "relative_intensity": null, "raman_active": true, "kinetic_energy": "H 92%", "motion": "turns H₂O groups"}, {"frequency_cm-1": 872, "symmetry": "Ag", "relative_intensity": null, "raman_active": true, "kinetic_energy": "H 96%"}, {"frequency_cm-1": 877, "symmetry": "Au", "relative_intensity": 1, "raman_active": false, "kinetic_energy": "H 97%"}, {"frequency_cm-1": 896, "symmetry": "Au", "relative_intensity": 2, "raman_active": false, "kinetic_energy": "H 97%", "motion": "turns OH groups"}, {"frequency_cm-1": 906, "symmetry": "Ag", "relative_intensity": null, "raman_active": true, "kinetic_energy": "H 96%", "motion": "turns OH groups"}, {"frequency_cm-1": 930, "symmetry": "Au", "relative_intensity": 9, "raman_active": false, "kinetic_energy": "H 97%", "motion": "turns H₂O groups"}, {"frequency_cm-1": 944, "symmetry": "Ag", "relative_intensity": null, "raman_active": true, "kinetic_energy": "H 94%", "motion": "turns H₂O groups"}, {"frequency_cm-1": 1079, "symmetry": "Au", "relative_intensity": 6, "raman_active": false, "kinetic_energy": "H 97%", "motion": "turns H₂O groups"}, {"frequency_cm-1": 1083, "symmetry": "Ag", "relative_intensity": null, "raman_active": true, "kinetic_energy": "H 97%", "motion": "turns H₂O groups"}, {"frequency_cm-1": 1688, "symmetry": "Ag", "relative_intensity": null, "raman_active": true, "kinetic_energy": "H 95%", "motion": "bends H₂O groups"}, {"frequency_cm-1": 1688, "symmetry": "Au", "relative_intensity": 2, "raman_active": false, "kinetic_energy": "H 95%", "motion": "bends H₂O groups"}, {"frequency_cm-1": 1723, "symmetry": "Au", "relative_intensity": 8, "raman_active": false, "kinetic_energy": "H 95%", "motion": "bends H₂O groups"}, {"frequency_cm-1": 1724, "symmetry": "Ag", "relative_intensity": null, "raman_active": true, "kinetic_energy": "H 95%", "motion": "bends H₂O groups"}, {"frequency_cm-1": 2653, "symmetry": "Au", "relative_intensity": 100, "raman_active": false, "kinetic_energy": "H 93%", "motion": "stretches O–H"}, {"frequency_cm-1": 2676, "symmetry": "Ag", "relative_intensity": null, "raman_active": true, "kinetic_energy": "H 93%", "motion": "stretches O–H"}, {"frequency_cm-1": 3014, "symmetry": "Au", "relative_intensity": 95, "raman_active": false, "kinetic_energy": "H 93%", "motion": "stretches O–H"}, {"frequency_cm-1": 3018, "symmetry": "Ag", "relative_intensity": null, "raman_active": true, "kinetic_energy": "H 94%", "motion": "stretches O–H"}, {"frequency_cm-1": 3462, "symmetry": "Au", "relative_intensity": 61, "raman_active": false, "kinetic_energy": "H 94%", "motion": "stretches O–H"}, {"frequency_cm-1": 3463, "symmetry": "Ag", "relative_intensity": null, "raman_active": true, "kinetic_energy": "H 94%", "motion": "stretches O–H"}, {"frequency_cm-1": 3518, "symmetry": "Ag", "relative_intensity": null, "raman_active": true, "kinetic_energy": "H 94%", "motion": "stretches O–H"}, {"frequency_cm-1": 3523, "symmetry": "Au", "relative_intensity": 69, "raman_active": false, "kinetic_energy": "H 94%", "motion": "stretches O–H"}, {"frequency_cm-1": 3650, "symmetry": "Ag", "relative_intensity": null, "raman_active": true, "kinetic_energy": "H 94%", "motion": "stretches O–H"}, {"frequency_cm-1": 3651, "symmetry": "Au", "relative_intensity": 57, "raman_active": false, "kinetic_energy": "H 94%", "motion": "stretches O–H"}, {"frequency_cm-1": 3686, "symmetry": "Au", "relative_intensity": 3, "raman_active": false, "kinetic_energy": "H 94%", "motion": "stretches O–H"}, {"frequency_cm-1": 3689, "symmetry": "Ag", "relative_intensity": null, "raman_active": true, "kinetic_energy": "H 94%", "motion": "stretches O–H"}, {"frequency_cm-1": 3744, "symmetry": "Au", "relative_intensity": 9, "raman_active": false, "kinetic_energy": "H 94%", "motion": "stretches O–H"}, {"frequency_cm-1": 3745, "symmetry": "Ag", "relative_intensity": null, "raman_active": true, "kinetic_energy": "H 94%", "motion": "stretches O–H"}]}, "structure": {"cell": {"a": 5.928, "b": 8.036, "c": 10.856, "alpha": 104.14, "beta": 101.1, "gamma": 106.84}, "sites": [["Na", "2i", 0.0256, 0.2208, 0.0933], ["Na", "2i", 0.1124, 0.3536, 0.4235], ["Na", "2i", 0.2895, 0.0331, 0.5843], ["Na", "2i", 0.4461, 0.1589, 0.9243], ["Np", "2i", 0.1353, 0.9136, 0.2485], ["O", "2i", 0.0178, 0.1984, 0.5958], ["O", "2i", 0.0779, 0.9469, 0.7473], ["O", "2i", 0.1112, 0.2741, 0.8964], ["O", "2i", 0.25, 0.5791, 0.6367], ["O", "2i", 0.2561, 0.6343, 0.8827], ["O", "2i", 0.2905, 0.0361, 0.0924], ["O", "2i", 0.3181, 0.4511, 0.2787], ["O", "2i", 0.3533, 0.7806, 0.24], ["O", "2i", 0.3794, 0.1035, 0.3929], ["H", "2i", 0.093, 0.331, 0.629], ["H", "2i", 0.2087, 0.5119, 0.8916], ["H", "2i", 0.2528, 0.6142, 0.7858], ["H", "2i", 0.3517, 0.6859, 0.6213], ["H", "2i", 0.3308, 0.5694, 0.266], ["H", "2i", 0.428, 0.1472, 0.1441], ["H", "2i", 0.4904, 0.4546, 0.3095]], "relaxed_in": "r²SCAN", "starting_structure": "a measured one from the Crystallography Open Database"}, "ground_state": {"method": "r²SCAN", "program": "dft", "energy_above_hull_meV_per_atom": 1, "magnetic_order": "none"}, "notes_on_the_results": {"notes": ["The second strongest line, at 3014 cm⁻¹, is 95% as strong as the strongest, so a small error could make them change places.", "The Born charges, as means over directions and each element's atoms, are 1.06 for Na, 4.21 for Np, −1.36 for O and 0.54 for H. A line's dipole needn't follow from the mean Born charges, since their principal values run from 0.65 to 1.36 for Na, from 3.20 to 4.90 for Np, from −2.95 to −0.66 for O and from 0.17 to 1.50 for H.", "A proton lies in a short hydrogen bond, which harmonic vibrations describe poorly."]}, "run_times": {"this_property": ["r²SCAN DFPT Γ-point phonons, permittivity and Born charges with their ground state (42 atoms, 40 k-points, 48-point k-mesh for the field's response in a reduced basis): 71 min on 16 vCPUs (AMD EPYC)."]}}